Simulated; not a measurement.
{"formula": "CsHoZnTe3", "space_group": "Cmcm", "property": "point defect", "of": {"defect": "Ba on Cs's site"}, "method": {"name": "HSE06 supercell at one k-point, with the atoms held where r²SCAN+rVV10 left them after a search in PBEsol, and corrected for its size", "program": "VASP 6.6.1, with our DFT code for the band gap and the permittivities, and pydefect 0.10.1 for the correction"}, "notes": ["Charges from +1 to −1 were calculated, in a supercell of 48 atoms whose images lie 10.6 Å apart. There, at one mean-value k-point, away from Γ, VASP relaxed eleven defect structures with PBEsol, and then, with r²SCAN+rVV10, the best at each charge that the defect held. A relaxation stops, often at its first step in the second functional, once it is predicted to gain under 4 meV more in the first or 8 meV in the second, and that gain is counted. One that runs out of steps may have up to 50 meV left. The size correction (after Kumagai and Oba) uses a static permittivity of 7.1 to 13.7 by axis.", "This Ba has its usual valence at a charge of +1, so at −1 the last electrons may be trapped on the host's atoms beside it. Only the nearest neighbours are listed, so longer bonds may be left out.", "The remaining notes are on the crystal's structure and ground state.", "Ho is calculated as trivalent, with its 4f electrons held in the core, so their moment and levels are left out. Its PAW file is pslibrary's, regenerated with an added f projector that was set by agreement with VASP.", "The gap in r²SCAN+rVV10 is typically 20 to 30% too narrow, by our tests.", "With spin–orbit coupling a gap in r²SCAN+rVV10 is usually too narrow, so it needn't be nearer the real one than the gap without.", "The ground state's values with spin–orbit coupling are our DFT code's without it, plus the changes that VASP finds in r²SCAN, since our DFT code can't add it with our PAW files that hold 4f electrons in the core."], "caution": "The crystal's structure or ground state is in some doubt; see the notes after the results.", "values": {"host_band_gap_eV": 2.07, "stable_charges": [1, -1], "further_charges_may_be_stable": true, "transition_levels": [{"charges": "+1/-1", "above_valence_band_eV": 1.95, "below_conduction_band_eV": 0.12}]}, "structure": {"cell": {"a": 4.364, "b": 16.744, "c": 11.568}, "sites": [["Cs", "4c", 0, 0.2554, 0.25], ["Ho", "4a", 0, 0, 0], ["Zn", "4c", 0, 0.5402, 0.25], ["Te", "4c", 0, 0.9419, 0.25], ["Te", "8f", 0, 0.3775, 0.5562]], "relaxed_in": "r²SCAN+rVV10", "starting_structure": "a measured one from the Crystallography Open Database"}, "ground_state": {"method": "r²SCAN+rVV10", "program": "our DFT code", "energy_above_hull_meV_per_atom": 0, "magnetic_order_without_4f_moments": "none"}, "notes_on_the_results": {"notes": ["VASP then ran HSE06 on two of the defect's structures and on the perfect cell, with the atoms held. Those are the states that were stable in r²SCAN or might become so, and the hybrid hasn't tested any other charge. The valence-band top is the perfect cell's highest level, moved by r²SCAN's step from its k-point to the true top, and the gap of 2.1 eV is HSE06's by our DFT code. These values leave out spin–orbit coupling, which narrows the ground state's gap by 0.23 eV. The 4f electrons of Ho are held in the core, so any band edge, level or trapping that they would bring is left out.", "As the Fermi level rises through the gap, the defect's charge goes from +1 to −1. (+1/−1) lies 1.95 eV above the valence-band top and 0.12 eV below the conduction-band bottom. It takes more than one electron at once, but there the charge 0 lies 0.07 eV higher by a hydrogen-like estimate, so near that a negative U isn't shown.", "Counting from the valence-band top, the study from r²SCAN+rVV10's energies, in the same gap, has (+1/−1) at 1.86 eV.", "At a charge of +1, it has 8 Te at 3.63 to 4.15 Å, 2 Zn at 4.03 to 4.11 Å and 2 Cs at 4.50 Å, where Cs had 8 Te at 3.81 to 4.09 Å, 2 Zn at 4.21 Å and 2 Cs at 4.36 Å. At a charge of −1, it has 5 Te at 3.40 to 3.57 Å, 2 Zn at 3.79 to 3.85 Å and 1 Cs at 4.42 Å, where Cs had 8 Te at 3.81 to 4.09 Å, 2 Zn at 4.21 Å and 2 Cs at 4.36 Å (of which 1 Cs is now 4.64 Å away and 3 Te are now 4.21 to 4.43 Å away), and lies 0.6 Å off the site, and one Te atom has moved 1.0 Å towards the defect's site.", "At a charge of −1 the extra electrons spread widely from each of the search's usual starting structures that settled in PBEsol, whose conduction band lies too low. So four distorted starting structures were relaxed again at a k-point where that band lies 0.46 eV higher. The lowest structure that kept those electrons localised was relaxed in r²SCAN+rVV10 at the usual k-point, and kept them there too.", "The remaining notes are on the crystal's structure and ground state.", "The ground state's band edges weren't searched for again with spin–orbit coupling, so its gap with that may be too wide."], "on_the_method": {"known_error": "Twenty donors' levels were 0.13 eV from measured ones on average, but the eight deeper than 0.1 eV were 0.3 off and the worst 1.2."}}, "run_times": {"this_property": ["Our DFT code, r²SCAN single point, 2 runs (12 atoms): 16 s (24 k-points) and 21 s (120 k-points) on 4 vCPUs (AMD EPYC).", "Our DFT code, r²SCAN single point with band energies (12 atoms, 24 k-points, bands at 49 k-points): 11 s on 16 vCPUs (Intel Xeon).", "Our DFT code, r²SCAN single point with band energies (12 atoms, 24 k-points, bands at 8 k-points): 17 s on 4 vCPUs (AMD EPYC).", "Our DFT code, HSE06 single point with band energies (12 atoms, 24 k-points, bands at 1 k-point): 3.4 min on 16 vCPUs (AMD EPYC).", "Our DFT code, r²SCAN single point with band energies (12 atoms, 81 k-points, bands at 4 k-points): 23 s on 4 vCPUs (AMD EPYC).", "Our DFT code, r²SCAN DFPT Γ-point phonons, permittivity and Born charges with their ground state (12 atoms, 48 k-points, 768-point k-mesh for the field's response in a reduced basis): 18 min on 16 vCPUs (AMD EPYC).", "pydefect, finite-size charge corrections, 13 runs: 2 to 3 s each on 4 vCPUs, summing to 29 s.", "Its runs, timed or not, include those on the perfect crystal, and the semilocal search for the defect's structures."]}}